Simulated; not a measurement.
{"formula": "BaAg", "space_group": "Pnma", "property": "Bader charges", "method": {"name": "r²SCAN, with Bader's analysis of the density", "program": "our DFT code", "known_error": "In our tests on over 100 crystals, our DFT code's and VASP's mean charges of an element differed by 0.01 e in the median, and by about 0.3 e at most, in perchlorates, where our DFT code's match a calculation with all the electrons."}, "notes": ["A Bader charge is not an oxidation state: in a salt it's usually smaller, and in an alloy it also counts how the atoms share the space.", "Our own script averages the atoms' charges, and gives any maximum of the density on a bond between two like atoms of a non-metal or metalloid to those atoms.", "Electrons between the atoms, as in an electride, count as an atom's unless the density has a maximum there."], "values": {"mean_charges_e": {"Ba": 1.09, "Ag": -1.09}, "mean_basin_volumes_Å3": {"Ba": 34.0, "Ag": 38.2}}, "structure": {"cell": {"a": 8.749, "b": 4.976, "c": 6.642}, "sites": [["Ba", "4c", 0.1814, 0.25, 0.1308], ["Ag", "4c", 0.033, 0.25, 0.6129]], "relaxed_in": "r²SCAN", "starting_structure": "a measured one from the Crystallography Open Database"}, "ground_state": {"method": "r²SCAN", "program": "our DFT code", "energy_above_hull_meV_per_atom": 0, "magnetic_order": "none"}, "run_times": {"this_property": ["Our DFT code, r²SCAN single point with Bader charges (8 atoms, 280 k-points): 23 s on 4 vCPUs (AMD EPYC)."]}}